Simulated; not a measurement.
{"material": "amorphous Ge₀.₆Hf₀.₄O₁.₂₂N₀.₅₂ on 4H-SiC", "family": "amorphous insulators on GaN and silicon carbide", "design": {"channel": "4H-SiC", "host": "Ge", "guest": "Hf", "share": 0.4, "nitrogen": 0.3}, "what": "one periodic stack of amorphous Ge₀.₆Hf₀.₄O₁.₂₂N₀.₅₂ and 4H-SiC(0001), with two interfaces", "formula": "Hf16C120Ge24H24N24O56Si120", "method": "Quenched from the melt with the learned potential PET-MAD, and partly relaxed in r²SCAN with the channel's inner planes held. The barriers use this stack's line-up, HSE06 edges for the channel, and dielectric-dependent PBE0 edges for the vibrating glass. The channel is two mirrored halves, whose backs are capped with hydrogen and face each other across a gap.", "check_against_measurements": {"summary": "Barriers for holes were compared with 18 photoemission values from three groups, mostly of simple oxides on GaN. A change of insulator within one group's values was 0.63 eV off, against 1.03 eV for predicting no change, but among the metal oxides alone it was hardly better than predicting no change. Barriers for electrons failed the same check (1.6 eV off, no better than no change), and oxynitrides, the interface's own dipole and the other properties are unchecked.", "properties": {"barrier for holes": {"bar": "missed, with an error in a change of 0.63 eV, where 0.5 was allowed and predicting no change gives 1.03", "least_change_taken_as_resolved": "0.65 eV"}}, "failed": {"barrier for electrons": "an error in a change of 1.63 eV, against a bar of 0.50 and 1.60 for predicting no change"}}, "known_limit": "Against 12 measured cases on GaN and SiC, ten of this method's conduction edges were within about 0.8 eV, as often high as low. MgO's was about 3 eV too low, and that of an oxide of Al and Ti 1.5 eV too high. So a change in the barrier for electrons between insulators was no better than predicting none.", "caveats": ["By our own rule, a cell is partly crystallised if its cations' strongest Bragg peak is over half a perfect crystal's. Glassy ones have 0.15 to 0.4 of it, and some lie between.", "The hybrid's gaps of these glasses can miss those of real films by about 2 eV either way. Silica's is 9.9 eV against a measured 8.9 (Afanas'ev and Stesmans, 2000), and MgO's barriers on GaN are 2.3 eV for holes and 0.1 for electrons, against a measured 1.2 and 2.8 (Supardan and colleagues, 2019)."], "quench_ps": 14.1, "partly_crystallised": false, "strongest_bragg_peak_of_the_cations": 0.285, "barriers_ev": {"electrons": 0.279, "holes": 1.32}, "r2scan_gap_at_one_k_point_ev": 0.581, "largest_force_left_ev_angstrom": 0.067, "structure_from_learned_potential": {"lattice_angstrom": [[9.228, 5.328, 0.0], [-9.228, 5.328, 0.0], [0.0, 0.0, 45.139]], "sites_fractional": [["Si", 0.9982, 0.4957, 0.6061], ["Si", 0.1665, 0.8286, 0.6058], ["Si", 0.0036, 0.9986, 0.607], ["Si", 0.1713, 0.3321, 0.6083], ["Si", 0.3393, 0.6643, 0.6081], ["Si", 0.3352, 0.1704, 0.6078], ["Si", 0.5065, 0.5046, 0.6047], ["Si", 0.6714, 0.8349, 0.6074], ["Si", 0.501, 0.999, 0.6096], ["Si", 0.6697, 0.3325, 0.6081], ["Si", 0.8385, 0.6679, 0.6067], ["Si", 0.8342, 0.1638, 0.6074], ["C", 0.1684, 0.6636, 0.5927], ["C", 0.3352, 0.0011, 0.5951], ["C", 0.1691, 0.1658, 0.5933], ["C", 0.3358, 0.4971, 0.5928], ["C", 0.5037, 0.8358, 0.5941], ["C", 0.5031, 0.3331, 0.5935], ["C", 0.6717, 0.6697, 0.5921], ["C", 0.8375, 0.0007, 0.5932], ["C", 0.6677, 0.1655, 0.5941], ["C", 0.8327, 0.4979, 0.593], ["C", 0.0035, 0.8337, 0.5924], ["C", 0.0022, 0.3299, 0.5939], ["Si", 0.1669, 0.6661, 0.5514], ["Si", 0.3338, 0.0003, 0.552], ["Si", 0.1671, 0.1666, 0.5515], ["Si", 0.3332, 0.4995, 0.5514], ["Si", 0.5006, 0.8341, 0.5521], ["Si", 0.5004, 0.333, 0.5514], ["Si", 0.6675, 0.6676, 0.551], ["Si", 0.8339, 0.0001, 0.5515], ["Si", 0.6667, 0.1662, 0.5519], ["Si", 0.8327, 0.4994, 0.5514], ["Si", 0.0003, 0.8334, 0.551], ["Si", 0.0005, 0.3325, 0.5517], ["C", 0.1667, 0.5, 0.5375], ["C", 0.3333, 0.8333, 0.5375], ["C", 0.1667, 1.0, 0.5375], ["C", 0.3333, 0.3333, 0.5375], ["C", 0.5, 0.6667, 0.5375], ["C", 0.5, 0.1667, 0.5375], ["C", 0.6667, 0.5, 0.5375], ["C", 0.8333, 0.8333, 0.5375], ["C", 0.6667, 1.0, 0.5375], ["C", 0.8333, 0.3333, 0.5375], ["C", 0.0, 0.6667, 0.5375], ["C", 0.0, 0.1667, 0.5375], ["Si", 0.1667, 0.5, 0.4955], ["Si", 0.3333, 0.8333, 0.4955], ["Si", 0.1667, 1.0, 0.4955], ["Si", 0.3333, 0.3333, 0.4955], ["Si", 0.5, 0.6667, 0.4955], ["Si", 0.5, 0.1667, 0.4955], ["Si", 0.6667, 0.5, 0.4955], ["Si", 0.8333, 0.8333, 0.4955], ["Si", 0.6667, 1.0, 0.4955], ["Si", 0.8333, 0.3333, 0.4955], ["Si", 0.0, 0.6667, 0.4955], ["Si", 0.0, 0.1667, 0.4955], ["C", 0.1667, 0.6667, 0.4816], ["C", 0.3333, 0.0, 0.4816], ["C", 0.1667, 0.1667, 0.4816], ["C", 0.3333, 0.5, 0.4816], ["C", 0.5, 0.8333, 0.4816], ["C", 0.5, 0.3333, 0.4816], ["C", 0.6667, 0.6667, 0.4816], ["C", 0.8333, 0.0, 0.4816], ["C", 0.6667, 0.1667, 0.4816], ["C", 0.8333, 0.5, 0.4816], ["C", 0.0, 0.8333, 0.4816], ["C", 0.0, 0.3333, 0.4816], ["Si", 0.1667, 0.6667, 0.4398], ["Si", 0.3333, 0.0, 0.4398], ["Si", 0.1667, 0.1667, 0.4398], ["Si", 0.3333, 0.5, 0.4398], ["Si", 0.5, 0.8333, 0.4398], ["Si", 0.5, 0.3333, 0.4398], ["Si", 0.6667, 0.6667, 0.4398], ["Si", 0.8333, 0.0, 0.4398], ["Si", 0.6667, 0.1667, 0.4398], ["Si", 0.8333, 0.5, 0.4398], ["Si", 0.0, 0.8333, 0.4398], ["Si", 0.0, 0.3333, 0.4398], ["C", 1.0, 0.5, 0.4259], ["C", 0.1667, 0.8333, 0.4259], ["C", 0.0, 0.0, 0.4259], ["C", 0.1667, 0.3333, 0.4259], ["C", 0.3333, 0.6667, 0.4259], ["C", 0.3333, 0.1667, 0.4259], ["C", 0.5, 0.5, 0.4259], ["C", 0.6667, 0.8333, 0.4259], ["C", 0.5, 1.0, 0.4259], ["C", 0.6667, 0.3333, 0.4259], ["C", 0.8333, 0.6667, 0.4259], ["C", 0.8333, 0.1667, 0.4259], ["Si", 1.0, 0.5, 0.384], ["Si", 0.1667, 0.8333, 0.384], ["Si", 0.0, 0.0, 0.384], ["Si", 0.1667, 0.3333, 0.384], ["Si", 0.3333, 0.6667, 0.384], ["Si", 0.3333, 0.1667, 0.384], ["Si", 0.5, 0.5, 0.384], ["Si", 0.6667, 0.8333, 0.384], ["Si", 0.5, 1.0, 0.384], ["Si", 0.6667, 0.3333, 0.384], ["Si", 0.8333, 0.6667, 0.384], ["Si", 0.8333, 0.1667, 0.384], ["C", 0.1667, 0.6667, 0.37], ["C", 0.3333, 0.0, 0.37], ["C", 0.1667, 0.1667, 0.37], ["C", 0.3333, 0.5, 0.37], ["C", 0.5, 0.8333, 0.37], ["C", 0.5, 0.3333, 0.37], ["C", 0.6667, 0.6667, 0.37], ["C", 0.8333, 0.0, 0.37], ["C", 0.6667, 0.1667, 0.37], ["C", 0.8333, 0.5, 0.37], ["C", 0.0, 0.8333, 0.37], ["C", 0.0, 0.3333, 0.37], ["H", 0.1667, 0.6667, 0.3463], ["H", 0.3333, 0.0, 0.3463], ["H", 0.1667, 0.1667, 0.3463], ["H", 0.3333, 0.5, 0.3463], ["H", 0.5, 0.8333, 0.3463], ["H", 0.5, 0.3333, 0.3463], ["H", 0.6667, 0.6667, 0.3463], ["H", 0.8333, 0.0, 0.3463], ["H", 0.6667, 0.1667, 0.3463], ["H", 0.8333, 0.5, 0.3463], ["H", 0.0, 0.8333, 0.3463], ["H", 0.0, 0.3333, 0.3463], ["Si", 0.9984, 0.5103, 0.0019], ["Si", 0.1642, 0.8388, 0.999], ["Si", 0.998, 0.002, 0.0019], ["Si", 0.1647, 0.3381, 0.999], ["Si", 0.325, 0.6669, 0.0004], ["Si", 0.3354, 0.1697, 0.9991], ["Si", 0.5006, 0.5022, 0.9997], ["Si", 0.6596, 0.8336, 0.0008], ["Si", 0.4947, 0.0014, 0.9996], ["Si", 0.6736, 0.3409, 0.9965], ["Si", 0.8321, 0.67, 0.0013], ["Si", 0.8343, 0.1636, 0.996], ["C", 0.1652, 0.6733, 0.0155], ["C", 0.3311, 0.003, 0.0145], ["C", 0.1677, 0.1721, 0.0134], ["C", 0.3322, 0.5015, 0.0135], ["C", 0.4939, 0.8347, 0.0142], ["C", 0.5028, 0.3357, 0.0127], ["C", 0.6642, 0.6685, 0.0148], ["C", 0.83, 0.001, 0.0143], ["C", 0.6683, 0.169, 0.0111], ["C", 0.8297, 0.5027, 0.0153], ["C", 0.9987, 0.8355, 0.0148], ["C", 0.9968, 0.3357, 0.0125], ["Si", 0.1667, 0.6685, 0.0562], ["Si", 0.3329, 0.0002, 0.0556], ["Si", 0.1674, 0.1682, 0.0554], ["Si", 0.3331, 0.5, 0.0554], ["Si", 0.4987, 0.8336, 0.0557], ["Si", 0.5012, 0.3336, 0.0549], ["Si", 0.6663, 0.6668, 0.0559], ["Si", 0.8324, 0.0005, 0.0556], ["Si", 0.6677, 0.1676, 0.0542], ["Si", 0.832, 0.5, 0.056], ["Si", 0.0, 0.8333, 0.056], ["Si", 0.9989, 0.333, 0.0549], ["C", 0.1667, 0.5, 0.0696], ["C", 0.3333, 0.8333, 0.0696], ["C", 0.1667, 1.0, 0.0696], ["C", 0.3333, 0.3333, 0.0696], ["C", 0.5, 0.6667, 0.0696], ["C", 0.5, 0.1667, 0.0696], ["C", 0.6667, 0.5, 0.0696], ["C", 0.8333, 0.8333, 0.0696], ["C", 0.6667, 1.0, 0.0696], ["C", 0.8333, 0.3333, 0.0696], ["C", 0.0, 0.6667, 0.0696], ["C", 0.0, 0.1667, 0.0696], ["Si", 0.1667, 0.5, 0.1116], ["Si", 0.3333, 0.8333, 0.1116], ["Si", 0.1667, 1.0, 0.1116], ["Si", 0.3333, 0.3333, 0.1116], ["Si", 0.5, 0.6667, 0.1116], ["Si", 0.5, 0.1667, 0.1116], ["Si", 0.6667, 0.5, 0.1116], ["Si", 0.8333, 0.8333, 0.1116], ["Si", 0.6667, 1.0, 0.1116], ["Si", 0.8333, 0.3333, 0.1116], ["Si", 0.0, 0.6667, 0.1116], ["Si", 0.0, 0.1667, 0.1116], ["C", 0.1667, 0.6667, 0.1255], ["C", 0.3333, 0.0, 0.1255], ["C", 0.1667, 0.1667, 0.1255], ["C", 0.3333, 0.5, 0.1255], ["C", 0.5, 0.8333, 0.1255], ["C", 0.5, 0.3333, 0.1255], ["C", 0.6667, 0.6667, 0.1255], ["C", 0.8333, 0.0, 0.1255], ["C", 0.6667, 0.1667, 0.1255], ["C", 0.8333, 0.5, 0.1255], ["C", 0.0, 0.8333, 0.1255], ["C", 0.0, 0.3333, 0.1255], ["Si", 0.1667, 0.6667, 0.1674], ["Si", 0.3333, 0.0, 0.1674], ["Si", 0.1667, 0.1667, 0.1674], ["Si", 0.3333, 0.5, 0.1674], ["Si", 0.5, 0.8333, 0.1674], ["Si", 0.5, 0.3333, 0.1674], ["Si", 0.6667, 0.6667, 0.1674], ["Si", 0.8333, 0.0, 0.1674], ["Si", 0.6667, 0.1667, 0.1674], ["Si", 0.8333, 0.5, 0.1674], ["Si", 0.0, 0.8333, 0.1674], ["Si", 0.0, 0.3333, 0.1674], ["C", 1.0, 0.5, 0.1812], ["C", 0.1667, 0.8333, 0.1812], ["C", 0.0, 0.0, 0.1812], ["C", 0.1667, 0.3333, 0.1812], ["C", 0.3333, 0.6667, 0.1812], ["C", 0.3333, 0.1667, 0.1812], ["C", 0.5, 0.5, 0.1812], ["C", 0.6667, 0.8333, 0.1812], ["C", 0.5, 1.0, 0.1812], ["C", 0.6667, 0.3333, 0.1812], ["C", 0.8333, 0.6667, 0.1812], ["C", 0.8333, 0.1667, 0.1812], ["Si", 1.0, 0.5, 0.2231], ["Si", 0.1667, 0.8333, 0.2231], ["Si", 0.0, 0.0, 0.2231], ["Si", 0.1667, 0.3333, 0.2231], ["Si", 0.3333, 0.6667, 0.2231], ["Si", 0.3333, 0.1667, 0.2231], ["Si", 0.5, 0.5, 0.2231], ["Si", 0.6667, 0.8333, 0.2231], ["Si", 0.5, 1.0, 0.2231], ["Si", 0.6667, 0.3333, 0.2231], ["Si", 0.8333, 0.6667, 0.2231], ["Si", 0.8333, 0.1667, 0.2231], ["C", 0.1667, 0.6667, 0.2371], ["C", 0.3333, 0.0, 0.2371], ["C", 0.1667, 0.1667, 0.2371], ["C", 0.3333, 0.5, 0.2371], ["C", 0.5, 0.8333, 0.2371], ["C", 0.5, 0.3333, 0.2371], ["C", 0.6667, 0.6667, 0.2371], ["C", 0.8333, 0.0, 0.2371], ["C", 0.6667, 0.1667, 0.2371], ["C", 0.8333, 0.5, 0.2371], ["C", 0.0, 0.8333, 0.2371], ["C", 0.0, 0.3333, 0.2371], ["H", 0.1667, 0.6667, 0.2608], ["H", 0.3333, 0.0, 0.2608], ["H", 0.1667, 0.1667, 0.2608], ["H", 0.3333, 0.5, 0.2608], ["H", 0.5, 0.8333, 0.2608], ["H", 0.5, 0.3333, 0.2608], ["H", 0.6667, 0.6667, 0.2608], ["H", 0.8333, 0.0, 0.2608], ["H", 0.6667, 0.1667, 0.2608], ["H", 0.8333, 0.5, 0.2608], ["H", 0.0, 0.8333, 0.2608], ["H", 0.0, 0.3333, 0.2608], ["Hf", 0.9064, 0.7778, 0.8178], ["Ge", 0.5876, 0.8635, 0.7197], ["Ge", 0.778, 0.4853, 0.8533], ["O", 0.3478, 0.168, 0.9631], ["O", 0.0033, 0.0062, 0.9661], ["Ge", 0.9086, 0.4881, 0.7165], ["Hf", 0.2339, 0.1325, 0.8149], ["O", 0.9531, 0.6025, 0.8348], ["Ge", 0.8481, 0.9929, 0.6671], ["N", 0.9532, 0.7223, 0.9088], ["O", 0.8388, 0.8312, 0.6908], ["O", 0.9043, 0.6316, 0.6995], ["O", 0.8832, 0.2161, 0.826], ["O", 0.3569, 0.3596, 0.6976], ["Hf", 0.8385, 0.033, 0.8487], ["O", 0.0004, 0.545, 0.9674], ["O", 0.5661, 0.5176, 0.7469], ["N", 0.6907, 0.8386, 0.6453], ["O", 0.5251, 0.2082, 0.694], ["O", 0.6592, 0.32, 0.6452], ["O", 0.4756, 0.9963, 0.9637], ["Hf", 0.3514, 0.9942, 0.7024], ["O", 0.9614, 0.8901, 0.8614], ["O", 0.5435, 0.6621, 0.8113], ["O", 0.8177, 0.145, 0.6444], ["O", 0.7871, 0.6523, 0.784], ["O", 0.3372, 0.1957, 0.6454], ["O", 0.1586, 0.3434, 0.9622], ["O", 0.6391, 0.6102, 0.9116], ["O", 0.1599, 0.6684, 0.7557], ["O", 0.5195, 0.3247, 0.8933], ["Ge", 0.2422, 0.6584, 0.7235], ["Hf", 0.0179, 0.8167, 0.6745], ["N", 0.2181, 0.7813, 0.697], ["Hf", 0.5065, 0.3585, 0.6711], ["N", 0.3864, 0.0344, 0.8074], ["Hf", 0.0182, 0.1394, 0.9268], ["Ge", 0.9932, 0.2905, 0.711], ["O", 0.4224, 0.5063, 0.8621], ["Ge", 0.5782, 0.6504, 0.8484], ["O", 0.1107, 0.9104, 0.8055], ["Hf", 0.6471, 0.4258, 0.78], ["N", 0.8335, 0.6798, 0.9629], ["O", 0.1751, 0.3196, 0.6446], ["Ge", 0.1359, 0.0141, 0.7356], ["N", 0.6955, 0.8322, 0.7457], ["Ge", 0.1528, 0.3066, 0.7661], ["N", 0.1602, 0.8625, 0.9613], ["N", 0.4235, 0.6803, 0.7138], ["N", 0.0297, 0.454, 0.9205], ["Ge", 0.6829, 0.9528, 0.9311], ["O", 0.5164, 0.5123, 0.9636], ["O", 0.1555, 0.8119, 0.6426], ["Ge", 0.9887, 0.8498, 0.942], ["Ge", 0.4524, 0.1513, 0.8799], ["Ge", 0.4443, 0.1304, 0.7714], ["N", 0.084, 0.4932, 0.7056], ["Ge", 0.5821, 0.1176, 0.8178], ["O", 0.2709, 0.4502, 0.744], ["Ge", 0.2006, 0.5094, 0.9391], ["O", 0.7072, 0.3677, 0.961], ["O", 0.6736, 0.8241, 0.8667], ["N", 0.2101, 0.3372, 0.8032], ["O", 0.5281, 0.9919, 0.7162], ["N", 0.6395, 0.2182, 0.7798], ["Ge", 0.3318, 0.0085, 0.945], ["Ge", 0.668, 0.679, 0.9481], ["Ge", 0.125, 0.6168, 0.8467], ["O", 0.8477, 0.1433, 0.9601], ["O", 0.5042, 0.0133, 0.6464], ["Hf", 0.2689, 0.8241, 0.7862], ["O", 0.6257, 0.5712, 0.6931], ["Hf", 0.4075, 0.4317, 0.9023], ["O", 0.1899, 0.7548, 0.8718], ["O", 0.9896, 0.4881, 0.6419], ["N", 0.8493, 0.6793, 0.6442], ["Hf", 0.8728, 0.5143, 0.9333], ["O", 0.9864, 0.2718, 0.7501], ["N", 0.7426, 0.6353, 0.8559], ["O", 0.6688, 0.3941, 0.8234], ["O", 0.2899, 0.6503, 0.9655], ["O", 0.7149, 0.9943, 0.6917], ["N", 0.8995, 0.1572, 0.8901], ["O", 0.1101, 0.0109, 0.9179], ["O", 0.5873, 0.1531, 0.8567], ["Hf", 0.1465, 0.9075, 0.8835], ["N", 0.0124, 0.0015, 0.6459], ["Hf", 0.1704, 0.6304, 0.6623], ["O", 0.8248, 0.4154, 0.8846], ["Ge", 0.0738, 0.3076, 0.8294], ["O", 0.2337, 0.6804, 0.8161], ["N", 0.6397, 0.8181, 0.9638], ["Ge", 0.8122, 0.7642, 0.8901], ["O", 0.9886, 0.8453, 0.7421], ["O", 0.8283, 0.9092, 0.8108], ["N", 0.3563, 0.0063, 0.906], ["O", 0.2034, 0.2834, 0.9079], ["O", 0.8236, 0.2987, 0.7039], ["Ge", 0.1504, 0.1663, 0.6675], ["Ge", 0.6991, 0.6862, 0.6605], ["O", 0.6415, 0.9886, 0.821], ["Hf", 0.6617, 0.1446, 0.6747], ["N", 0.1759, 0.0367, 0.6949], ["Ge", 0.9656, 0.3489, 0.887], ["N", 0.098, 0.4424, 0.8574], ["O", 0.5339, 0.5178, 0.6412], ["O", 0.2888, 0.101, 0.8571], ["N", 0.3407, 0.6538, 0.6446], ["N", 0.3011, 0.0021, 0.7465], ["O", 0.417, 0.2787, 0.7841], ["N", 0.833, 0.8922, 0.921], ["N", 0.0013, 0.1531, 0.6912], ["O", 0.0697, 0.1412, 0.8411], ["Ge", 0.4304, 0.5112, 0.7228], ["O", 0.8027, 0.4894, 0.7456], ["Hf", 0.7822, 0.6982, 0.7337], ["Hf", 0.6271, 0.8426, 0.7889], ["O", 0.14, 0.1319, 0.7632], ["O", 0.3546, 0.5728, 0.9181], ["O", 0.4552, 0.8491, 0.7731]]}, "structure_after_r2scan": {"lattice_angstrom": [[9.228, 5.328, 0.0], [-9.228, 5.328, 0.0], [0.0, 0.0, 45.139]], "sites_fractional": [["Si", 0.998, 0.4945, 0.606], ["Si", 0.166, 0.8281, 0.6056], ["Si", 0.0035, 0.9982, 0.6069], ["Si", 0.1706, 0.331, 0.6081], ["Si", 0.3393, 0.6639, 0.6077], ["Si", 0.3347, 0.1694, 0.6075], ["Si", 0.506, 0.5034, 0.6046], ["Si", 0.6706, 0.8341, 0.6071], ["Si", 0.5005, 0.9981, 0.6091], ["Si", 0.6697, 0.3316, 0.6076], ["Si", 0.838, 0.6668, 0.6066], ["Si", 0.834, 0.1631, 0.6071], ["C", 0.1681, 0.6633, 0.5927], ["C", 0.3345, 0.0002, 0.595], ["C", 0.1689, 0.1652, 0.5932], ["C", 0.3356, 0.4966, 0.5929], ["C", 0.5032, 0.8349, 0.5938], ["C", 0.5029, 0.3323, 0.5935], ["C", 0.671, 0.6686, 0.592], ["C", 0.8371, 1.0, 0.5931], ["C", 0.6675, 0.1646, 0.5939], ["C", 0.833, 0.4975, 0.5929], ["C", 0.003, 0.833, 0.5924], ["C", 0.002, 0.3293, 0.5938], ["Si", 0.1669, 0.6659, 0.5513], ["Si", 0.3336, 0.0001, 0.5519], ["Si", 0.167, 0.1664, 0.5514], ["Si", 0.3332, 0.4992, 0.5513], ["Si", 0.5006, 0.8339, 0.5519], ["Si", 0.5004, 0.3328, 0.5514], ["Si", 0.6675, 0.6674, 0.5509], ["Si", 0.8339, 0.0, 0.5514], ["Si", 0.6668, 0.1661, 0.5518], ["Si", 0.8328, 0.4994, 0.5513], ["Si", 0.0003, 0.8332, 0.551], ["Si", 0.0004, 0.3322, 0.5517], ["C", 0.1667, 0.5, 0.5375], ["C", 0.3333, 0.8333, 0.5375], ["C", 0.1667, 1.0, 0.5375], ["C", 0.3333, 0.3333, 0.5375], ["C", 0.5, 0.6667, 0.5375], ["C", 0.5, 0.1667, 0.5375], ["C", 0.6667, 0.5, 0.5375], ["C", 0.8333, 0.8333, 0.5375], ["C", 0.6667, 1.0, 0.5375], ["C", 0.8333, 0.3333, 0.5375], ["C", 0.0, 0.6667, 0.5375], ["C", 0.0, 0.1667, 0.5375], ["Si", 0.1667, 0.5, 0.4955], ["Si", 0.3333, 0.8333, 0.4955], ["Si", 0.1667, 1.0, 0.4955], ["Si", 0.3333, 0.3333, 0.4955], ["Si", 0.5, 0.6667, 0.4955], ["Si", 0.5, 0.1667, 0.4955], ["Si", 0.6667, 0.5, 0.4955], ["Si", 0.8333, 0.8333, 0.4955], ["Si", 0.6667, 1.0, 0.4955], ["Si", 0.8333, 0.3333, 0.4955], ["Si", 0.0, 0.6667, 0.4955], ["Si", 0.0, 0.1667, 0.4955], ["C", 0.1667, 0.6667, 0.4816], ["C", 0.3333, 0.0, 0.4816], ["C", 0.1667, 0.1667, 0.4816], ["C", 0.3333, 0.5, 0.4816], ["C", 0.5, 0.8333, 0.4816], ["C", 0.5, 0.3333, 0.4816], ["C", 0.6667, 0.6667, 0.4816], ["C", 0.8333, 0.0, 0.4816], ["C", 0.6667, 0.1667, 0.4816], ["C", 0.8333, 0.5, 0.4816], ["C", 0.0, 0.8333, 0.4816], ["C", 0.0, 0.3333, 0.4816], ["Si", 0.1667, 0.6667, 0.4398], ["Si", 0.3333, 0.0, 0.4398], ["Si", 0.1667, 0.1667, 0.4398], ["Si", 0.3333, 0.5, 0.4398], ["Si", 0.5, 0.8333, 0.4398], ["Si", 0.5, 0.3333, 0.4398], ["Si", 0.6667, 0.6667, 0.4398], ["Si", 0.8333, 0.0, 0.4398], ["Si", 0.6667, 0.1667, 0.4398], ["Si", 0.8333, 0.5, 0.4398], ["Si", 0.0, 0.8333, 0.4398], ["Si", 0.0, 0.3333, 0.4398], ["C", 1.0, 0.5, 0.4259], ["C", 0.1667, 0.8333, 0.4259], ["C", 0.0, 0.0, 0.4259], ["C", 0.1667, 0.3333, 0.4259], ["C", 0.3333, 0.6667, 0.4259], ["C", 0.3333, 0.1667, 0.4259], ["C", 0.5, 0.5, 0.4259], ["C", 0.6667, 0.8333, 0.4259], ["C", 0.5, 1.0, 0.4259], ["C", 0.6667, 0.3333, 0.4259], ["C", 0.8333, 0.6667, 0.4259], ["C", 0.8333, 0.1667, 0.4259], ["Si", 1.0, 0.5, 0.384], ["Si", 0.1667, 0.8333, 0.384], ["Si", 0.0, 0.0, 0.384], ["Si", 0.1667, 0.3333, 0.384], ["Si", 0.3333, 0.6667, 0.384], ["Si", 0.3333, 0.1667, 0.384], ["Si", 0.5, 0.5, 0.384], ["Si", 0.6667, 0.8333, 0.384], ["Si", 0.5, 1.0, 0.384], ["Si", 0.6667, 0.3333, 0.384], ["Si", 0.8333, 0.6667, 0.384], ["Si", 0.8333, 0.1667, 0.384], ["C", 0.1667, 0.6667, 0.37], ["C", 0.3333, 0.0, 0.37], ["C", 0.1667, 0.1667, 0.37], ["C", 0.3333, 0.5, 0.37], ["C", 0.5, 0.8333, 0.37], ["C", 0.5, 0.3333, 0.37], ["C", 0.6667, 0.6667, 0.37], ["C", 0.8333, 0.0, 0.37], ["C", 0.6667, 0.1667, 0.37], ["C", 0.8333, 0.5, 0.37], ["C", 0.0, 0.8333, 0.37], ["C", 0.0, 0.3333, 0.37], ["H", 0.1667, 0.6667, 0.3463], ["H", 0.3333, 0.0, 0.3463], ["H", 0.1667, 0.1667, 0.3463], ["H", 0.3333, 0.5, 0.3463], ["H", 0.5, 0.8333, 0.3463], ["H", 0.5, 0.3333, 0.3463], ["H", 0.6667, 0.6667, 0.3463], ["H", 0.8333, 0.0, 0.3463], ["H", 0.6667, 0.1667, 0.3463], ["H", 0.8333, 0.5, 0.3463], ["H", 0.0, 0.8333, 0.3463], ["H", 0.0, 0.3333, 0.3463], ["Si", 0.9976, 0.5091, 0.0018], ["Si", 0.1659, 0.8366, 0.9997], ["Si", 0.9981, 0.0003, 0.0016], ["Si", 0.1631, 0.3344, 0.9985], ["Si", 0.3242, 0.6646, 0.0009], ["Si", 0.3352, 0.1679, 0.9993], ["Si", 0.497, 0.4976, 0.0008], ["Si", 0.658, 0.8305, 0.0023], ["Si", 0.4951, 1.0, 0.9998], ["Si", 0.6725, 0.3399, 0.9969], ["Si", 0.832, 0.6684, 0.0018], ["Si", 0.829, 0.1609, 0.9983], ["C", 0.1649, 0.6708, 0.0156], ["C", 0.3319, 0.0017, 0.0144], ["C", 0.1667, 0.1697, 0.0128], ["C", 0.3299, 0.4985, 0.0134], ["C", 0.4935, 0.8332, 0.0142], ["C", 0.5017, 0.3336, 0.0129], ["C", 0.6626, 0.6656, 0.0148], ["C", 0.8296, 0.9987, 0.0143], ["C", 0.6661, 0.1677, 0.0115], ["C", 0.8294, 0.5011, 0.0152], ["C", 0.999, 0.8345, 0.0146], ["C", 0.9954, 0.3335, 0.0118], ["Si", 0.1665, 0.6682, 0.0564], ["Si", 0.333, 1.0, 0.0558], ["Si", 0.1673, 0.1678, 0.0554], ["Si", 0.3324, 0.4991, 0.0556], ["Si", 0.4982, 0.8333, 0.0559], ["Si", 0.5009, 0.3331, 0.0552], ["Si", 0.6659, 0.6662, 0.0563], ["Si", 0.8326, 0.0, 0.056], ["Si", 0.6669, 0.1674, 0.0548], ["Si", 0.832, 0.4998, 0.0562], ["Si", 0.0003, 0.8332, 0.0561], ["Si", 0.9987, 0.3328, 0.055], ["C", 0.1667, 0.5, 0.0696], ["C", 0.3333, 0.8333, 0.0696], ["C", 0.1667, 1.0, 0.0696], ["C", 0.3333, 0.3333, 0.0696], ["C", 0.5, 0.6667, 0.0696], ["C", 0.5, 0.1667, 0.0696], ["C", 0.6667, 0.5, 0.0696], ["C", 0.8333, 0.8333, 0.0696], ["C", 0.6667, 1.0, 0.0696], ["C", 0.8333, 0.3333, 0.0696], ["C", 0.0, 0.6667, 0.0696], ["C", 0.0, 0.1667, 0.0696], ["Si", 0.1667, 0.5, 0.1116], ["Si", 0.3333, 0.8333, 0.1116], ["Si", 0.1667, 1.0, 0.1116], ["Si", 0.3333, 0.3333, 0.1116], ["Si", 0.5, 0.6667, 0.1116], ["Si", 0.5, 0.1667, 0.1116], ["Si", 0.6667, 0.5, 0.1116], ["Si", 0.8333, 0.8333, 0.1116], ["Si", 0.6667, 1.0, 0.1116], ["Si", 0.8333, 0.3333, 0.1116], ["Si", 0.0, 0.6667, 0.1116], ["Si", 0.0, 0.1667, 0.1116], ["C", 0.1667, 0.6667, 0.1255], ["C", 0.3333, 0.0, 0.1255], ["C", 0.1667, 0.1667, 0.1255], ["C", 0.3333, 0.5, 0.1255], ["C", 0.5, 0.8333, 0.1255], ["C", 0.5, 0.3333, 0.1255], ["C", 0.6667, 0.6667, 0.1255], ["C", 0.8333, 0.0, 0.1255], ["C", 0.6667, 0.1667, 0.1255], ["C", 0.8333, 0.5, 0.1255], ["C", 0.0, 0.8333, 0.1255], ["C", 0.0, 0.3333, 0.1255], ["Si", 0.1667, 0.6667, 0.1674], ["Si", 0.3333, 0.0, 0.1674], ["Si", 0.1667, 0.1667, 0.1674], ["Si", 0.3333, 0.5, 0.1674], ["Si", 0.5, 0.8333, 0.1674], ["Si", 0.5, 0.3333, 0.1674], ["Si", 0.6667, 0.6667, 0.1674], ["Si", 0.8333, 0.0, 0.1674], ["Si", 0.6667, 0.1667, 0.1674], ["Si", 0.8333, 0.5, 0.1674], ["Si", 0.0, 0.8333, 0.1674], ["Si", 0.0, 0.3333, 0.1674], ["C", 1.0, 0.5, 0.1812], ["C", 0.1667, 0.8333, 0.1812], ["C", 0.0, 0.0, 0.1812], ["C", 0.1667, 0.3333, 0.1812], ["C", 0.3333, 0.6667, 0.1812], ["C", 0.3333, 0.1667, 0.1812], ["C", 0.5, 0.5, 0.1812], ["C", 0.6667, 0.8333, 0.1812], ["C", 0.5, 1.0, 0.1812], ["C", 0.6667, 0.3333, 0.1812], ["C", 0.8333, 0.6667, 0.1812], ["C", 0.8333, 0.1667, 0.1812], ["Si", 1.0, 0.5, 0.2231], ["Si", 0.1667, 0.8333, 0.2231], ["Si", 0.0, 0.0, 0.2231], ["Si", 0.1667, 0.3333, 0.2231], ["Si", 0.3333, 0.6667, 0.2231], ["Si", 0.3333, 0.1667, 0.2231], ["Si", 0.5, 0.5, 0.2231], ["Si", 0.6667, 0.8333, 0.2231], ["Si", 0.5, 1.0, 0.2231], ["Si", 0.6667, 0.3333, 0.2231], ["Si", 0.8333, 0.6667, 0.2231], ["Si", 0.8333, 0.1667, 0.2231], ["C", 0.1667, 0.6667, 0.2371], ["C", 0.3333, 0.0, 0.2371], ["C", 0.1667, 0.1667, 0.2371], ["C", 0.3333, 0.5, 0.2371], ["C", 0.5, 0.8333, 0.2371], ["C", 0.5, 0.3333, 0.2371], ["C", 0.6667, 0.6667, 0.2371], ["C", 0.8333, 0.0, 0.2371], ["C", 0.6667, 0.1667, 0.2371], ["C", 0.8333, 0.5, 0.2371], ["C", 0.0, 0.8333, 0.2371], ["C", 0.0, 0.3333, 0.2371], ["H", 0.1667, 0.6667, 0.2608], ["H", 0.3333, 0.0, 0.2608], ["H", 0.1667, 0.1667, 0.2608], ["H", 0.3333, 0.5, 0.2608], ["H", 0.5, 0.8333, 0.2608], ["H", 0.5, 0.3333, 0.2608], ["H", 0.6667, 0.6667, 0.2608], ["H", 0.8333, 0.0, 0.2608], ["H", 0.6667, 0.1667, 0.2608], ["H", 0.8333, 0.5, 0.2608], ["H", 0.0, 0.8333, 0.2608], ["H", 0.0, 0.3333, 0.2608], ["Hf", 0.9092, 0.7772, 0.8173], ["Ge", 0.5865, 0.8593, 0.7191], ["Ge", 0.7791, 0.4874, 0.8535], ["O", 0.3489, 0.1661, 0.963], ["O", 0.9957, 0.9988, 0.9652], ["Ge", 0.906, 0.4846, 0.7163], ["Hf", 0.2373, 0.1329, 0.8139], ["O", 0.9557, 0.6043, 0.8353], ["Ge", 0.8485, 0.9913, 0.6671], ["N", 0.9477, 0.7259, 0.9095], ["O", 0.8383, 0.8297, 0.6909], ["O", 0.9025, 0.6298, 0.6997], ["O", 0.8908, 0.2213, 0.8268], ["O", 0.3577, 0.3552, 0.6968], ["Hf", 0.8447, 0.0379, 0.8485], ["O", 0.0006, 0.5471, 0.9674], ["O", 0.5647, 0.5139, 0.747], ["N", 0.6917, 0.8383, 0.645], ["O", 0.5254, 0.2051, 0.6934], ["O", 0.6596, 0.319, 0.6447], ["O", 0.4832, 0.9962, 0.9633], ["Hf", 0.3523, 0.9932, 0.7021], ["O", 0.9638, 0.893, 0.862], ["O", 0.5501, 0.6655, 0.8101], ["O", 0.8173, 0.1435, 0.6441], ["O", 0.79, 0.6517, 0.7842], ["O", 0.3372, 0.1941, 0.6451], ["O", 0.1555, 0.3372, 0.961], ["O", 0.6395, 0.6205, 0.9119], ["O", 0.1661, 0.667, 0.7564], ["O", 0.5274, 0.331, 0.8919], ["Ge", 0.2411, 0.6559, 0.7232], ["Hf", 0.0161, 0.8142, 0.6742], ["N", 0.2175, 0.7799, 0.6972], ["Hf", 0.5083, 0.3557, 0.6702], ["N", 0.3901, 0.036, 0.8075], ["Hf", 0.0413, 0.149, 0.9247], ["Ge", 0.9932, 0.2895, 0.711], ["O", 0.4255, 0.5135, 0.8606], ["Ge", 0.5836, 0.6565, 0.8472], ["O", 0.1129, 0.9108, 0.8058], ["Hf", 0.6476, 0.4269, 0.7799], ["N", 0.8325, 0.6801, 0.9629], ["O", 0.1747, 0.3182, 0.6444], ["Ge", 0.1363, 0.0111, 0.7358], ["N", 0.696, 0.8303, 0.7452], ["Ge", 0.1486, 0.3019, 0.7659], ["N", 0.1674, 0.861, 0.9614], ["N", 0.422, 0.6756, 0.7142], ["N", 0.0321, 0.4582, 0.9207], ["Ge", 0.7326, 0.9628, 0.9398], ["O", 0.5109, 0.5046, 0.9642], ["O", 0.1531, 0.81, 0.6425], ["Ge", 0.0015, 0.8453, 0.9437], ["Ge", 0.4587, 0.1547, 0.8796], ["Ge", 0.4476, 0.1292, 0.771], ["N", 0.0816, 0.4915, 0.7057], ["Ge", 0.5854, 0.1188, 0.8175], ["O", 0.2637, 0.4363, 0.7417], ["Ge", 0.2006, 0.5124, 0.9396], ["O", 0.7065, 0.367, 0.9611], ["O", 0.6779, 0.8271, 0.8667], ["N", 0.213, 0.3388, 0.8026], ["O", 0.5247, 0.986, 0.7163], ["N", 0.6423, 0.2193, 0.7797], ["Ge", 0.3395, 0.01, 0.9452], ["Ge", 0.6599, 0.6629, 0.9496], ["Ge", 0.1284, 0.6201, 0.8471], ["O", 0.8279, 0.131, 0.9604], ["O", 0.504, 0.012, 0.6459], ["Hf", 0.2734, 0.8251, 0.786], ["O", 0.6233, 0.5708, 0.6935], ["Hf", 0.4158, 0.4386, 0.9001], ["O", 0.1867, 0.7552, 0.873], ["O", 0.9915, 0.4879, 0.6418], ["N", 0.8469, 0.6779, 0.6442], ["Hf", 0.8713, 0.5112, 0.9335], ["O", 0.9818, 0.2663, 0.7502], ["N", 0.7442, 0.6375, 0.8563], ["O", 0.6694, 0.3963, 0.8239], ["O", 0.2942, 0.6515, 0.9656], ["O", 0.7134, 0.9916, 0.6915], ["N", 0.9052, 0.1644, 0.8912], ["O", 0.1118, 0.006, 0.9184], ["O", 0.5921, 0.1531, 0.8567], ["Hf", 0.1525, 0.9139, 0.8826], ["N", 0.0125, 0.0015, 0.646], ["Hf", 0.171, 0.6303, 0.6619], ["O", 0.8286, 0.42, 0.8851], ["Ge", 0.0823, 0.3126, 0.8297], ["O", 0.2398, 0.6869, 0.8171], ["N", 0.6394, 0.8118, 0.9641], ["Ge", 0.8126, 0.7699, 0.8894], ["O", 0.9879, 0.8425, 0.7426], ["O", 0.8331, 0.9105, 0.8113], ["N", 0.3614, 0.0118, 0.9061], ["O", 0.2162, 0.2798, 0.9039], ["O", 0.8225, 0.2959, 0.7036], ["Ge", 0.1514, 0.1665, 0.6677], ["Ge", 0.6961, 0.6845, 0.6605], ["O", 0.6503, 0.9942, 0.8208], ["Hf", 0.6617, 0.1417, 0.6739], ["N", 0.1747, 0.0345, 0.6951], ["Ge", 0.9695, 0.3546, 0.8869], ["N", 0.1026, 0.4467, 0.8576], ["O", 0.5335, 0.5163, 0.641], ["O", 0.2939, 0.1023, 0.857], ["N", 0.342, 0.6578, 0.6444], ["N", 0.3025, 0.0008, 0.7466], ["O", 0.4174, 0.2764, 0.784], ["N", 0.8409, 0.9169, 0.9176], ["N", 0.0012, 0.1528, 0.6909], ["O", 0.0759, 0.1448, 0.8413], ["Ge", 0.4298, 0.5066, 0.7221], ["O", 0.7989, 0.4848, 0.7454], ["Hf", 0.7827, 0.6962, 0.7331], ["Hf", 0.6352, 0.8484, 0.7881], ["O", 0.1387, 0.1276, 0.7639], ["O", 0.3511, 0.5656, 0.9181], ["O", 0.4616, 0.854, 0.7739]]}, "definitions": "The barrier for holes is the channel's valence edge less the insulator's, and that for electrons is the insulator's conduction edge less the channel's. By our own rule, the glass's valence edge passes over one filled level for every 20 anions, which in oxides usually puts it 0.2 to 0.7 eV under the highest, and with nitrogen can put it further. Its conduction edge passes over up to as many empty levels that are spread over fewer than ten atoms.", "run_times": ["r²SCAN and HSE06 on the channel's crystal (8 atoms): 8 s on 16 vCPUs (Intel Xeon).", "melt, quench and vibrations of the glass with PET-MAD, 6 runs (110 atoms): 1,644 to 1,852 s each on 4 vCPUs (AMD EPYC, Intel Xeon).", "r²SCAN relaxation of the glass in the DFT code, with no result: 1,956 s on 16 vCPUs (Intel Xeon).", "r²SCAN relaxation of the glass in the DFT code, 5 runs (110 atoms): 235 to 1,003 s each on 16 vCPUs (AMD EPYC, Intel Xeon).", "levels of the glass in the DFT code, once with HSE06 and twice with dielectric-dependent PBE0, 5 runs (110 atoms): 436 to 1,195 s each on 16 vCPUs (AMD EPYC, Intel Xeon).", "melt and quench of the insulator on the channel with PET-MAD, 10 runs (288 atoms): 1,057 to 2,010 s each on 16 vCPUs (AMD EPYC, Intel Xeon).", "r²SCAN relaxation of the stack in the DFT code, 10 runs (384 atoms): 260 to 846 s each on 16 vCPUs (AMD EPYC, Intel Xeon)."]}